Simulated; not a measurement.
{"formula": "Na2Ca4ZrNbSi4O17F", "space_group": "P2_1", "property": "band gap under pressure", "method": {"name": "r²SCAN, from cells of slightly less and more volume with the shape and atoms relaxed, at 0 K", "program": "dft", "known_error": "In our tests of r²SCAN on nine mostly stiff crystals without moments, the gap's dE/d ln V was on average 1.0 eV from the measured one and its dE/dP 7 meV per GPa, though a soft crystal's error per GPa can be many times that."}, "notes": ["The remaining notes are on the crystal's structure and ground state.", "In a wide-gap oxide of Ti, V, Nb, Ta, Mo or W, the gap in r²SCAN is typically 0 to 15% below the measured edge of absorption, by our tests."], "caution": "The crystal's structure or ground state is in some doubt; see the notes after the results.", "values": {"gap_slope_with_pressure_meV_per_GPa": 16.1, "gap_slope_with_log_volume_eV": -1.71, "least_direct_gap_slope_with_log_volume_eV": -1.74, "hydrostatic_bulk_modulus_GPa": 106}, "structure": {"cell": {"a": 7.294, "b": 10.259, "c": 10.837, "beta": 108.96}, "sites": [["Na", "2a", 0.0524, 0, 0.3675], ["Na", "2a", 0.1874, 0.1492, 0.122], ["Ca", "2a", 0.0531, 0.3801, 0.3481], ["Ca", "2a", 0.1989, 0.7645, 0.1533], ["Ca", "2a", 0.2989, 0.262, 0.854], ["Ca", "2a", 0.4461, 0.4916, 0.6337], ["Zr", "2a", 0.4467, 0.8734, 0.658], ["Nb", "2a", 0.3037, 0.6346, 0.865], ["Si", "2a", 0.0648, 0.6943, 0.4391], ["Si", "2a", 0.135, 0.4464, 0.0721], ["Si", "2a", 0.3034, 0.956, 0.921], ["Si", "2a", 0.3756, 0.1952, 0.5665], ["O", "2a", 0.0194, 0.7193, 0.2864], ["O", "2a", 0.0641, 0.7022, 0.7777], ["O", "2a", 0.0795, 0.981, 0.9171], ["O", "2a", 0.1151, 0.3209, 0.9814], ["O", "2a", 0.1386, 0.2055, 0.524], ["O", "2a", 0.1521, 0.5524, 0.4903], ["O", "2a", 0.1816, 0.8182, 0.5256], ["O", "2a", 0.2021, 0.5794, 0.0178], ["O", "2a", 0.2716, 0.4192, 0.2219], ["O", "2a", 0.274, 0.4747, 0.7856], ["O", "2a", 0.2912, 0.9586, 0.7678], ["O", "2a", 0.3795, 0.8169, 0.9899], ["O", "2a", 0.4092, 0.3007, 0.4633], ["O", "2a", 0.4191, 0.0819, 0.9961], ["O", "2a", 0.4275, 0.0471, 0.5402], ["O", "2a", 0.4558, 0.6988, 0.7557], ["O", "2a", 0.4784, 0.2524, 0.71], ["F", "2a", 0.2432, 0.9699, 0.2396]], "relaxed_in": "r²SCAN", "starting_structure": "a calculated one from the Materials Project"}, "ground_state": {"method": "r²SCAN", "program": "dft", "energy_above_hull_meV_per_atom": 0, "band_gap_eV": 4.53, "magnetic_order": "none"}, "notes_on_the_results": {"notes": ["With 2% less and more volume (steps of 0.02 in ln V), and the shape and atoms relaxed, the pressure changes by +2.20 and −2.05 GPa, which is a bulk modulus of 106 GPa. Each 1% of volume changes a by 0.29%, b by 0.36% and c by 0.33%, and the angles too.", "The r²SCAN gap changes by +34 meV when squeezed and by −34 meV when stretched, so dE/d ln V is −1.71 eV and dE/dP is 16.1 meV per GPa.", "The least direct gap changes by +35 meV when squeezed and by −35 meV when stretched, so its dE/d ln V is −1.74 eV and its dE/dP is 16.4 meV per GPa.", "The remaining notes are on the crystal's structure and ground state.", "Learned potentials relaxed some other structures of this formula and put them higher, and DFT didn't calculate them, so one may still be lower."]}, "run_times": {"this_property": ["r²SCAN relaxation in a fixed cell, 7 runs (60 atoms, 48 k-points): from 99 s (4 steps) to 4.2 min (7 steps) on 16 vCPUs (Intel Xeon), summing to 22 min.", "r²SCAN single point with band energies, 3 runs (60 atoms, 20 k-points, bands at 22 k-points): 61 to 70 s each on 16 vCPUs (Intel Xeon), summing to 3.3 min.", "Together these used 6.7 vCPU-hours."]}}